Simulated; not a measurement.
{"formula": "PbTaSe2", "space_group": "P-6m2", "property": "the elastic constants, and the bulk, shear and Young's moduli, in a hybrid", "method": {"name": "small strains in a hybrid, starting from the crystal as relaxed in PBE0", "program": "dft", "run_in": "PBE0", "in_general": "The crystal is strained slightly along each independent direction, in the hybrid that relaxed it and its own magnetic order. Each cell's atoms are relaxed on a coarse k-mesh, and r²SCAN's change of stress on a fine one corrects for that, except in a magnetic or correlated insulator, or where a strain nearly closes r²SCAN's gap. The moduli are Hill's means at 0 K. The DFT code relaxes the crystal and each strained cell's atoms, and gives the stresses. Our own scripts combine them and fit the constants.", "caveats": ["The DFT code strained the relaxed crystal in PBE0. Its largest moment is 0.09 μB. Its stresses are corrected for a coarse k-mesh by runs of r²SCAN.", "Those differ slightly, which adds to the error of any difference between the runs, and can by itself fail a check."]}, "caution": "Some of these results are doubtful; see the notes after them.", "structure": {"cell": {"a": 3.447, "c": 9.41}, "sites": [["Pb", "1a", 0, 0, 0], ["Ta", "1d", "1/3", "2/3", 0.5], ["Se", "2g", 0, 0, 0.3245]], "relaxed_in": "PBE0", "starting_structure": "a measured one from the Crystallography Open Database"}, "values": {"bulk_modulus_in_GPa": 69, "shear_modulus_in_GPa": 26, "Young's_modulus_in_GPa": 70}, "notes_on_the_results": {"notes": ["The DFT code strained the relaxed crystal in PBE0. Its largest moment is 0.09 μB. Its stresses are corrected for a coarse k-mesh by runs of r²SCAN. r²SCAN has next to no gap there, so a second coarse mesh checks that correction. With unscreened exchange a metal's shear constants may be further off.", "Elastic constants in GPa (atoms relaxed under strains of about 2%, x along a and y in the plane of a and b): C₁₁ = 145, C₁₂ = 41.2, C₁₃ = 20.6, C₃₃ = 161, C₄₄ = 6.8.", "A polycrystal, by Hill's mean: bulk modulus 68.5 GPa, shear modulus 26.1 GPa, Young's modulus 69.5 GPa, Poisson's ratio 0.33. The crystal is so anisotropic that the mean is only a rough guide, since Reuss's and Voigt's bounds put the shear modulus between 14.5 and 37.8 GPa.", "With 400 k-points on the coarse mesh in place of 324, the bulk and shear moduli are 67.0 and 25.8 GPa, and single strains' stiffnesses move by up to 8%.", "Held at PBE0's lattice and not its own, and with its atoms relaxed, r²SCAN gives a bulk modulus of 69.0 GPa and a shear modulus of 23.8 GPa."], "on_the_method": {"caveats": ["r²SCAN has next to no gap there, so a second coarse mesh checks that correction. With unscreened exchange a metal's shear constants may be further off.", "With 400 k-points on the coarse mesh in place of 324, the bulk and shear moduli are 67.0 and 25.8 GPa, and single strains' stiffnesses move by up to 8%."]}}, "run_times": {"this_calculation": ["r²SCAN relaxation in a fixed cell for the elastic constants, 10 runs (4 atoms, 3,528 k-points, spin-polarised): from 48 s (3 steps) to 9.3 min (4 steps) on 16 vCPUs, summing to 32 min.", "PBE0 relaxation in a fixed cell for the elastic constants, 5 runs (4 atoms, 324 k-points, spin-polarised, 3 steps): 2.3 to 6.5 min each on 16 vCPUs, summing to 25 min.", "r²SCAN single point for the elastic constants, 18 runs (4 atoms, spin-polarised): from 11 s (324 k-points) to 43 s (400 k-points) on 4 vCPUs (AMD EPYC), summing to 7.5 min.", "r²SCAN single point for the elastic constants, 6 runs (4 atoms, 3,528 k-points, spin-polarised): 1.9 to 2.1 min each on 4 vCPUs (AMD EPYC), summing to 12 min.", "r²SCAN single point for the elastic constants, 4 runs (4 atoms, 3,528 k-points, spin-polarised): 85 s to 3.2 min each on 16 vCPUs, summing to 8.1 min.", "PBE0 single point for the elastic constants, 7 runs (4 atoms, 400 k-points, spin-polarised): 91 s to 7.7 min each on 16 vCPUs, summing to 27 min.", "Together these used 26 vCPU-hours."]}}